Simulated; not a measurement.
{"formula": "Ba12Rh5Ag", "space_group": "C2/m", "property": "magnetic ground state among collinear orders", "method": {"name": "r²SCAN+rVV10", "program": "dft", "known_error": "On metals with no moment on V to Ni or in an f shell in our tests, it told rightly whether a magnet has a net moment or is an antiferromagnet in 4 of 7, gave moments to 7 of 18 that have no magnetic order, and made weak magnets' moments several times too large. Its competing phases and elements may have used any of our builds. Put on one zero, their energies agreed within 0.13 meV per atom in nine of ten, but about one magnetic run in fifty ended in another state."}, "structure": {"cell": {"a": 7.828, "b": 13.542, "c": 14.707, "beta": 100.41}, "sites": [["Ba", "4i", 0.1013, 0, 0.3827], ["Ba", "4i", 0.2983, 0, 0.8904], ["Ba", "8j", 0.14, 0.3203, 0.3828], ["Ba", "8j", 0.2047, 0.1656, 0.1088], ["Rh", "2a", 0, 0, 0], ["Rh", "4g", 0, 0.3346, 0], ["Rh", "4h", 0, 0.1665, 0.5], ["Ag", "2d", 0, 0.5, 0.5]], "relaxed_in": "r²SCAN+rVV10", "starting_structure": "a calculated one from the Alexandria database"}, "values": {"magnetic_order": "none", "kind_of_order_is_decided_in_this_method": true, "net_moment_μB_per_formula_unit": 0.0}, "ground_state": {"method": "r²SCAN+rVV10", "program": "dft", "energy_above_hull_meV_per_atom": 40}, "notes_on_the_results": {"notes": ["No lower state came from starting with parallel spins."]}}